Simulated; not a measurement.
{"formula": "VO(AsO4)", "space_group": "Pnma", "property": "Seebeck coefficient against doping and temperature", "of": {"carriers": "electrons"}, "method": {"name": "Boltzmann equation at a constant relaxation time, on HSE06's bands with spin–orbit coupling, as our own script fitted them to its levels and r²SCAN's", "program": "The DFT code and BoltzTraP2 26.3.1", "known_error": "In our only tests with gaps over 1 eV in r²SCAN, on three oxides and TiCoSb, whose gaps reach 2.2 eV, it fell short of all 14 measured coefficients, typically by a third."}, "notes": ["BoltzTraP2 interpolated the bands from 65 k-points that symmetry leaves distinct, and misses further points near the edges by about 2 meV.", "Each mass is that of one parabolic band with as many electrons and the same conductivity or Seebeck coefficient.", "The values without an axis are for grains of all orientations side by side.", "While one sign of carrier conducts, the coefficient depends on how the relaxation time changes with energy, and not on its length. The second set of values has scattering in proportion to the density of states, which in doped crystals missed measurements by more, nearly always falling short, and sometimes had the wrong sign.", "Doping only moves the Fermi level in the static crystal's bands, which is crude at 10²¹ per cm³. Phonon drag and polarons are left out, and whether the crystal can be so doped or so heated isn't calculated.", "The remaining notes are on the crystal's structure and ground state.", "In our tests on thirteen oxides of pentavalent V, the gap in r²SCAN was from 13% narrower than the measured one to 30% wider, and more often wider."], "caution": "Some of these results are doubtful; see the notes after them.", "structure": {"cell": {"a": 7.812, "b": 6.337, "c": 7.328}, "sites": [["V", "4c", 0.1714, 0.25, 0.2364], ["As", "4c", 0.3805, 0.25, 0.6184], ["O", "4c", 0.0632, 0.25, 0.0027], ["O", "4c", 0.2016, 0.25, 0.4871], ["O", "4c", 0.3627, 0.25, 0.1696], ["O", "8d", 0.1207, 0.5401, 0.2572]], "relaxed_in": "r²SCAN", "starting_structure": "a calculated one from the Materials Cloud three-dimensional crystals database, as copied in the data set Massive Atomic Diversity"}, "values": {"net_doping_per_cm3": [1e+18, 1e+19, 1e+20, 1e+21], "seebeck_coefficient_microvolt_per_K": {"300 K": [-724, -526, -327, -132], "600 K": [-775, -576, -378, -178], "900 K": [-805, -607, -408, -210]}, "seebeck_coefficient_with_scattering_by_density_of_states_microvolt_per_K": {"300 K": [-690, -492, -295, -101], "600 K": [-746, -547, -349, -150], "900 K": [-786, -587, -389, -193]}, "seebeck_coefficient_by_axis_microvolt_per_K": {"a": {"300 K": [-702, -504, -306, -113], "600 K": [-764, -566, -368, -172], "900 K": [-791, -593, -394, -194]}, "b": {"300 K": [-758, -559, -360, -155], "600 K": [-797, -599, -400, -198], "900 K": [-830, -631, -433, -234]}, "c": {"300 K": [-707, -508, -310, -113], "600 K": [-750, -551, -352, -150], "900 K": [-772, -573, -374, -171]}}, "conductivity_over_relaxation_time_1e18_per_ohm_m_s": {"300 K": [0.0051, 0.051, 0.51, 5.1], "600 K": [0.0041, 0.041, 0.41, 3.8], "900 K": [0.0032, 0.032, 0.31, 2.9]}, "conductivity_over_relaxation_time_by_axis_1e18_per_ohm_m_s": {"a": {"300 K": [0.0041, 0.041, 0.4, 3.5], "600 K": [0.0029, 0.029, 0.29, 2.6], "900 K": [0.0021, 0.021, 0.21, 1.9]}, "b": {"300 K": [0.0056, 0.056, 0.57, 6.7], "600 K": [0.0056, 0.056, 0.56, 5.5], "900 K": [0.0048, 0.048, 0.48, 4.6]}, "c": {"300 K": [0.0056, 0.056, 0.55, 5.0], "600 K": [0.0038, 0.038, 0.38, 3.3], "900 K": [0.0026, 0.026, 0.25, 2.2]}}, "fermi_level_above_the_conduction_band_bottom_eV": {"300 K": [-0.16, -0.1, -0.04, 0.04], "600 K": [-0.37, -0.25, -0.13, 0.01], "900 K": [-0.59, -0.42, -0.23, -0.04]}, "conductivity_mass_in_electron_masses": {"300 K": [5.5, 5.5, 5.5, 5.6], "600 K": [6.8, 6.8, 6.9, 7.5], "900 K": [8.9, 8.9, 9.0, 9.7]}, "seebeck_mass_in_electron_masses": {"300 K": [6.0, 6.0, 5.9, 5.1], "600 K": [4.4, 4.4, 4.4, 4.0], "900 K": [3.7, 3.7, 3.7, 3.5]}, "highest_power_factor_over_relaxation_time_1e10_W_per_m_K2_s": {"300 K": 9.4, "600 K": 12, "900 K": 13}, "doping_at_that_power_factor_per_cm3": {"300 K": 6e+20, "600 K": 9e+20, "900 K": 1e+21}, "seebeck_coefficient_at_that_power_factor_microvolt_per_K": {"300 K": -170, "600 K": -188, "900 K": -210}, "gap_of_these_bands_eV": 3.58}, "ground_state": {"method": "r²SCAN", "program": "dft", "energy_above_hull_meV_per_atom": 0, "magnetic_order": "none"}, "notes_on_the_results": {"notes": ["The electrons are so heavy that they may hop rather than move in bands, which the calculation assumes.", "The bands are r²SCAN's, corrected by a fit to HSE06's own levels at 38 k-points. Near the edges the fit misses a point that is left out of it by about 2 meV, on average.", "The bands have a gap of 3.58 eV, against a gap of 2.26 eV in r²SCAN with spin–orbit coupling.", "Within 0.3 eV of their bottom, the conduction bands have minima at Γ (one valley), at the zone-boundary point k = (0.5, 0.5, 0.5) (one valley, 0.26 eV higher) and at the zone-boundary point k = (0.5, 0.5, 0) (one valley, 0.27 eV higher). Here k is in the reciprocal axes of the conventional cell. Valleys with a barrier of under 15 meV between them count as one.", "The highest power factor is sought among the dopings of 10¹⁷ to 10²¹ per cm³ that give the coefficient the carriers' own sign, and leave the Fermi level within 0.5 eV of the gap. At 900 K it is still rising at one of those limits."]}, "run_times": {"this_property": ["r²SCAN+SOC single point with band energies, 4 runs (28 atoms, 36 k-points): from 15 s (bands at 1 k-point) to 61 s (bands at 62 k-points) on 16 vCPUs (AMD EPYC), summing to 2.3 min.", "Gaussian-process model of a hybrid's correction to the bands, 3 runs: 1 to 2 s each on 4 vCPUs (AMD EPYC), summing to 5 s.", "HSE06+SOC single point with band energies, 5 runs (28 atoms, 3×3×3 k-mesh, bands at 6 k-points, light settings): 3.3 to 3.9 min each on 16 vCPUs (AMD EPYC), summing to 18 min.", "BoltzTraP2, band interpolation and Boltzmann transport (28 atoms, 24 bands, 65 irreducible k-points): 5 s on 4 vCPUs (AMD EPYC).", "BoltzTraP2, band interpolation and search for valleys (28 atoms, 24 bands, 65 irreducible k-points): 2 s on 4 vCPUs (AMD EPYC).", "Together these used 5.4 vCPU-hours."]}}